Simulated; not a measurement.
{"formula": "RbY2CuS4", "space_group": "Cmcm", "property": "lattice thermal conductivity", "of": {"temperature_K": 600}, "method": {"name": "the phonons' Boltzmann equation with three-phonon, four-phonon and isotope scattering, and wave-like tunnelling between branches, on forces from r²SCAN", "program": "The DFT code, phono3py 4.13 and FourPhonon 1.3, with our own scripts for the force constants", "known_error": "In our test of r²SCAN near 300 K on 7 crystals with such strongly damped phonons, it was typically a factor of 1.4 from the measured value, and mostly too low."}, "notes": ["The crystal is taken as perfectly ordered, and any mixing of its elements on one kind of site, as in a solid solution, would usually lower the conductivity, and greatly if their masses differ widely.", "The conductivity is a mean over directions, for the perfect lattice as it is at 0 K, whether or not that survives to this temperature.", "The force constants were fitted to the forces in 86 randomly displaced supercells, with Born charges found by perturbation theory with r²SCAN.", "The strongest bonds set the cubic forces' share, which says little of a loosely held atom.", "The carriers' medians are weighted by the heat that each mode carries, and that of the free path needn't be the product of the other two. These medians follow whichever modes still carry the heat, so more scattering can raise them.", "Branches are counted from the lowest at each wavevector.", "The phonons' mesh has 650 wavevectors, and a listed mode's share of the heat is that of all its equivalent wavevectors together. The modes nearest Γ also stand for the longer waves that the mesh misses, so their shares, and those of the lowest frequencies, depend on the mesh. The four-phonon rates are sampled at random, so the lifetime and share of a mode that is scattered mostly that way can be far off.", "Tunnelling between branches is in the conductivity, and is left out of the shares of the heat and of the medians.", "An element's sites are numbered in the order in which the structure lists them.", "Wavevectors q are in the reciprocal axes of the conventional cell.", "The remaining notes are on the crystal's structure and ground state.", "r²SCAN puts Cu's and Ag's filled d levels too high, so such a compound's gap is typically 0.6 to 1.1 eV too narrow, and can close."], "caution": "Some of these results are doubtful; see the notes after them.", "values": {"conductivity_W_per_m_K": 1.5, "conductivity_by_axis_W_per_m_K": {"a": 2.0, "b": 1.2, "c": 1.4}, "isotopically_pure_conductivity_W_per_m_K": 1.5, "conductivity_in_100_nm_grains_W_per_m_K": 1.2, "conductivity_by_axis_within_one_100_nm_grain_W_per_m_K": {"a": 1.7, "b": 0.92, "c": 1.1}, "frequency_below_which_heat_is_carried_in_100_nm_grains_cm-1": {"50%": 53, "90%": 125}, "percent_of_heat_by_the_lowest_three_branches_in_100_nm_grains": 56, "lattice_thermal_diffusivity_mm2_per_s": 0.89, "isochoric_heat_capacity_MJ_per_m3_K": 1.74, "heat_carriers": {"median_free_path_nm": 18, "median_speed_km_per_s": 2.5, "median_lifetime_ps": 6.3, "percent_of_heat_capacity_that_carries_half_the_heat": 0.76}, "frequency_below_which_heat_is_carried_cm-1": {"50%": 46, "90%": 108}, "percent_of_heat_by_frequency_cm-1": {"0 to 20": 7, "20 to 40": 32, "40 to 60": 27, "60 to 80": 11, "80 to 100": 10, "100 to 120": 4, "120 to 140": 2, "140 to 160": 2, "over 160": 5}, "percent_of_heat_by_branch": {"1": 22, "2": 19, "3": 23, "4": 5, "5": 6, "6": 2, "7 to 48": 22}, "modes_that_carry_the_most_heat": [{"branch": 3, "at": "q = (0, 1/5, 0)", "equivalent_wavevectors": 2, "frequency_cm-1": 23, "speed_km_per_s": 4.6, "lifetime_ps": 40, "percent_of_heat": 3.5}, {"branch": 3, "at": "q = (0, 0, 1/5)", "equivalent_wavevectors": 2, "frequency_cm-1": 25, "speed_km_per_s": 5.0, "lifetime_ps": 28, "percent_of_heat": 2.9}, {"branch": 3, "at": "q = (1/13, 0, 0)", "equivalent_wavevectors": 2, "frequency_cm-1": 34, "speed_km_per_s": 5.2, "lifetime_ps": 15, "percent_of_heat": 2.4}, {"branch": 3, "at": "q = (0, 1/5, 1/5)", "equivalent_wavevectors": 4, "frequency_cm-1": 33, "speed_km_per_s": 4.6, "lifetime_ps": 15, "percent_of_heat": 2.3}, {"branch": 1, "at": "q = (0, 1/5, 1/5)", "equivalent_wavevectors": 4, "frequency_cm-1": 18, "speed_km_per_s": 2.6, "lifetime_ps": 44, "percent_of_heat": 2.2}, {"branch": 3, "at": "q = (1/13, 1/5, 1/5)", "equivalent_wavevectors": 8, "frequency_cm-1": 47, "speed_km_per_s": 4.7, "lifetime_ps": 5.9, "percent_of_heat": 2.0}, {"branch": 3, "at": "q = (1/13, 0, 1/5)", "equivalent_wavevectors": 4, "frequency_cm-1": 41, "speed_km_per_s": 4.9, "lifetime_ps": 9.1, "percent_of_heat": 1.9}, {"branch": 2, "at": "q = (1/13, 1/5, 1/5)", "equivalent_wavevectors": 8, "frequency_cm-1": 29, "speed_km_per_s": 3.0, "lifetime_ps": 13, "percent_of_heat": 1.7}], "heat_capacity_weighted_anharmonic_linewidth_percent_of_frequency": 4.6, "cubic_forces_at_classical_thermal_displacements_percent_of_harmonic": 29, "four_phonon_percent_of_heat_carrying_phonons_scattering": 18, "tunnelling_percent_of_conductivity": 14}, "structure": {"cell": {"a": 3.975, "b": 13.706, "c": 13.747}, "sites": [["Rb", "4c", 0, 0.107, 0.25], ["Y", "8f", 0, 0.3656, 0.0618], ["Cu", "4c", 0, 0.8343, 0.25], ["S", "4a", 0, 0, 0], ["S", "4c", 0, 0.424, 0.25], ["S", "8f", 0, 0.2601, 0.6092]], "relaxed_in": "r²SCAN", "starting_structure": "a calculated one from the Materials Cloud three-dimensional crystals database, as copied in the data set Massive Atomic Diversity"}, "ground_state": {"method": "r²SCAN", "program": "dft", "energy_above_hull_meV_per_atom": 0, "magnetic_order": "none"}, "notes_on_the_results": {"notes": ["The conductivity would be 23% higher without four-phonon scattering, and unchanged in the relaxation-time approximation.", "Our own correction for the longest sound waves, which phono3py's mesh samples poorly, gives 11% of the conductivity.", "The grains' walls are taken to scatter every phonon. The conductivity in grains includes 0.22 W/(m K) of tunnelling, which was calculated again with the walls' scattering added to the modes' widths. The values by axis within one grain include tunnelling.", "Tunnelling isn't calculated again for the mean values without four-phonon scattering and with one isotope of each element, but is held at 0.22 W/(m K).", "By the fitted force constants, the lowest optical mode at Γ is 48 cm⁻¹, with 46% of its kinetic energy on Y, 30% on S (14% on S3 and 14% on S1) and 21% on Rb; and the lowest mode of the waves that double the cell, at q = (0, 0, 1/2), is 30 cm⁻¹, moving the atoms mostly along b, with 42% of its kinetic energy on Y, 28% on S (14% on S3), 18% on Rb and 13% on Cu. Under 40 cm⁻¹ the fit can be off by tens of cm⁻¹, and can hide a weak instability. A mode can be low because its atoms are heavy, so these shares needn't show which atom is held most loosely.", "At 600 K its phonons are strongly damped. Heat then also shifts their frequencies, which is left out, and can change the value by a third or more.", "A separate calculation of its harmonic spectrum, by frozen waves, found no imaginary mode at its own wavevectors."]}, "run_times": {"this_property": ["Drawing of randomly displaced supercells: 2 s on 4 vCPUs (AMD EPYC).", "r²SCAN single point, 90 runs: from 11 s (64 atoms, 4 k-points) to 56 s (80 atoms, 16 k-points) on 16 vCPUs, summing to 36 min.", "r²SCAN DFPT permittivity and Born charges with their ground state (16 atoms, 80 k-points, further k-points of its own for the field's response): 43 s on 16 vCPUs (AMD EPYC).", "phono3py and FourPhonon, phonon Boltzmann transport with three-phonon scattering and randomly sampled four-phonon processes, after a fit of force constants to given forces (16 atoms, 650 three-phonon q-points): 4.2 min on 16 vCPUs (Intel Xeon).", "Together these used 11 vCPU-hours."]}}